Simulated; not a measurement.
{"formula": "NaCrP2S6", "space_group": "P2_1/c", "property": "band gap", "method": {"name": "HSE06, without phonons or spin–orbit coupling", "program": "dft", "known_error": "In our tests on 44 magnetic insulators of 3d metals, HSE06 missed the measured gap, mostly an edge of absorption, by 0.7 eV on average, and was usually too wide."}, "notes": ["HSE06 can open a false gap in a magnetic chalcogenide, pnictide or intermetallic compound of V, Cr, Fe, Co or Ni that is really a metal, or make a real gap far too wide: in one of our tests three times the measured one.", "Excitations within a partly filled d shell can absorb light far below this gap.", "Coordinates of k are in the reciprocal axes of the conventional cell.", "The remaining notes are on the crystal's structure and ground state.", "r²SCAN can choose the wrong magnetic order, or give one to a crystal that really has none."], "caution": "The crystal's structure or ground state is in some doubt; see the notes after the results.", "structure": {"cell": {"a": 7.309, "b": 5.91, "c": 22.472, "beta": 108.63}, "sites": [["Na", "4e", 0.241, 0.0683, 0.2786], ["Cr", "4e", 0.0236, 0.7484, 0.5396], ["P", "4e", 0.0837, 0.7426, 0.8852], ["P", "4e", 0.2276, 0.2433, 0.1283], ["S", "4e", 0.1558, 0.0892, 0.397], ["S", "4e", 0.1517, 0.6187, 0.3153], ["S", "4e", 0.1871, 0.5798, 0.4713], ["S", "4e", 0.2306, 0.0803, 0.547], ["S", "4e", 0.2835, 0.5905, 0.6248], ["S", "4e", 0.3726, 0.1039, 0.7067]], "relaxed_in": "r²SCAN", "starting_structure": "a calculated one from the Materials Cloud three-dimensional crystals database, as copied in the data set Massive Atomic Diversity"}, "values": {"band_gap_eV": 2.86, "gap_type": "direct", "valence_top_at": "zone-boundary point k = (0.5, 0.5, 0)", "conduction_bottom_at": "zone-boundary point k = (0.5, 0.5, 0)", "least_direct_gap_eV": 2.86}, "ground_state": {"method": "r²SCAN", "program": "dft", "energy_above_hull_meV_per_atom": 12, "band_gap_eV": 2.08, "magnetic_order": "antiferromagnetic"}, "notes_on_the_results": {"notes": ["The conduction bands are as low at a point near k = (0.5, 0.4, −0.5), to within 0.01 eV.", "The remaining notes are on the crystal's structure and ground state.", "The crystal lies 12 meV per atom above another structure of this formula, one from the Materials Project in space group Fdd2."]}, "run_times": {"this_property": ["HSE06 single point with band energies (40 atoms, 8 k-points, bands at 6 k-points, spin-polarised): 3.5 min on 32 vCPUs (AMD EPYC)."]}}